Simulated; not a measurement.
{"formula": "La3Y3Si4", "space_group": "Amm2", "property": "a calculation that gave no result", "of": {"calculation": "the spins' linear response", "settings": {"transition": "Curie", "functional": "r2SCAN"}}, "method": {"name": "the spins' linear response, for the crystal as relaxed in r²SCAN", "program": "dft"}, "caution": "The crystal's structure or ground state is in some doubt; see the notes after the results.", "structure": {"cell": {"a": 4.258, "b": 10.642, "c": 11.318}, "sites": [["La", "2a", 0, 0, 0], ["La", "4e", 0.5, 0.2288, 0.0813], ["Y", "2a", 0, 0, 0.6517], ["Y", "4d", 0, 0.1756, 0.3401], ["Si", "2b", 0.5, 0, 0.2433], ["Si", "2b", 0.5, 0, 0.4581], ["Si", "4e", 0.5, 0.1136, 0.818]], "relaxed_in": "r²SCAN", "starting_structure": "a calculated one from the Alexandria database"}, "ground_state": {"method": "r²SCAN", "program": "dft", "energy_above_hull_meV_per_atom": 94, "magnetic_order": "ferromagnetic", "kind_of_order_is_decided_in_this_method": false}, "notes_on_the_results": {"notes": ["The calculation in r²SCAN gave no ordering temperature. The response couldn't be completed, as happens where a moment dies on the finer mesh or the state is unstable, so there are no values.", "The remaining notes are on the crystal's structure and ground state.", "The magnetic order is undecided, since the lowest states are too close to rank with confidence. DFT often gives a metal weak moments that the real one lacks, so this one's may not be real."]}, "run_times": {"this_calculation": ["r²SCAN single point (10 atoms, 64 k-points, spin-polarised, light settings): 24 s on 4 vCPUs (AMD EPYC).", "r²SCAN single point with exchange couplings, stopped by an error (10 atoms, 432 k-points, spin-polarised): 2.5 min on 16 vCPUs (AMD EPYC).", "Together these used 42 vCPU-minutes."]}}